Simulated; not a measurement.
{"formula": "Y3PdZn3", "space_group": "Imm2", "property": "magnetic ground state among collinear orders", "method": {"name": "r²SCAN", "program": "dft", "known_error": "On metals with no moment on V to Ni or in an f shell in our tests, it told rightly whether a magnet has a net moment or is an antiferromagnet in 4 of 7, gave moments to 7 of 18 that have no magnetic order, and made weak magnets' moments several times too large. Its competing phases and elements may have used any of our builds. Put on one zero, their energies agreed within 0.13 meV per atom in nine of ten, but about one magnetic run in fifty ended in another state."}, "notes": ["The moments are spins alone, and a site's is that within a sphere whose radius is about 0.4 of its atom's shortest bond.", "A label such as Y1 counts that element's sites, in the structure's order.", "The polarisation is averaged over about 0.1 eV."], "caution": "Some of these results are doubtful; see the notes after them.", "values": {"magnetic_order": "ferromagnetic", "kind_of_order_is_decided_in_this_method": false, "net_moment_μB_per_formula_unit": 0.49, "magnetisation_T": 0.037, "site_moments_μB": {"Y1": 0.09, "Y2": 0.1}, "spin_polarisation_at_fermi_level_percent": 8, "list_of_orders": [{"order": "parallel spins", "energy_meV_per_magnetic_atom": 0}, {"order": "no moments", "energy_meV_per_magnetic_atom": 8.8}]}, "structure": {"cell": {"a": 3.739, "b": 4.386, "c": 18.837}, "sites": [["Y", "2a", 0, 0, 0], ["Y", "2a", 0, 0, 0.3763], ["Y", "2b", 0, 0.5, 0.1803], ["Pd", "2b", 0, 0.5, 0.6187], ["Zn", "2a", 0, 0, 0.5436], ["Zn", "2a", 0, 0, 0.8241], ["Zn", "2b", 0, 0.5, 0.7529]], "relaxed_in": "r²SCAN", "starting_structure": "a calculated one from the Alexandria database"}, "ground_state": {"method": "r²SCAN", "program": "dft", "energy_above_hull_meV_per_atom": 52}, "notes_on_the_results": {"notes": ["By their coarse meshes of k-points, the list's energies can be several meV off.", "The magnetic order is undecided, since a rougher run with opposed spins, which are slight within the atomic spheres, ended near or below parallel spins and wasn't followed up. The values are for the lowest of the other states. DFT often gives a metal weak moments that the real one lacks, so this one's may not be real.", "No state is clearly lower than this one, of those found from seven collinear starts. The list's distances and energies, per magnetic atom, are from rougher runs with fewer k-points, on the structure relaxed from parallel spins. With the two compared states relaxed and with the full k-points, the best other state lies 8.7 meV per magnetic atom higher. One rougher run, whose opposed spins are slight within the atomic spheres, ended 0.1 meV per magnetic atom above parallel spins, and isn't counted among the other states. So parallel spins may lead by less or not at all. The atoms that count as magnetic here are 2/3 of the Y."]}}